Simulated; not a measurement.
{"title": "On fluorinated wurtzite ZnO(10-10), with 11.9 F per nm², one Zn atom takes 1 Br in exchange for the surface's halide", "sort": "ligand exchange", "process": "A model of a step in thermal atomic layer etching. Materials and reagents are varied systematically, so this pair needn't be a known or workable etch.", "surface": "fluorinated wurtzite ZnO(10-10), with 11.9 F per nm². The reacting atom is one of the top Zn atoms, chosen for its bonds to F. It starts with 4 F and 1 O as neighbours, of which no F is terminal.", "notation": "Each energy is that of its equation's right side less the left, so it's negative where energy is released. What isn't in square brackets is a gas.", "series": [{"series": "On fluorides and fluorinated surfaces, a metal atom takes 1 Br in exchange for the surface's halide", "what_changes": "the surface", "here": "fluorinated wurtzite ZnO(10-10), with 11.9 F per nm²"}, {"series": "On fluorinated wurtzite ZnO(10-10), with 11.9 F per nm², one Zn atom takes 1 of an anionic ligand in exchange for the surface's halide", "what_changes": "the ligand", "here": "Br"}, {"series": "On fluorinated wurtzite ZnO(10-10), with 11.9 F per nm², one Zn atom takes one Br after another", "what_changes": "their number", "here": 1}], "method": {"slab": "The slab was cut from the bulk crystal, with 4 bilayers, of which the lowest 2 are held. Some of the top layer's O were each exchanged for two F, at places that were sought with the learned potential PET-MAD and ranked in r²SCAN+rVV10. That layer is an oxyfluoride, with about a quarter of the F below the surface. Its back has the same ending, which is held too. For this record DFT relaxed all but the 72 held atoms of the slab's 144 (Zn₆₄O₄₈F₃₂), in a periodic cell of 12.23 by 12.23 Å at 116° (1.34 nm²) that is 32.5 Å high.", "dft": "Plane-wave PAW DFT in our DFT code, with a cutoff of 570 eV (around which the plane waves fade out), the Γ point alone, Gaussian smearing of 0.02 eV and a dipole correction. Each gas is one molecule in a box, at the same cutoff. Structures were converged on r²SCAN+rVV10's own forces, to 0.03 eV/Å unless a doubt says otherwise, by our optimiser, in which a learned potential only chooses the next point. Each energy is then a single point with a search for lower electronic states, magnetic ones included. The values in HSE06-D3(BJ), rev-vdW-DF2, RPBE and ωB97M-V are such single points on r²SCAN+rVV10's structures, and not those methods' own minima or saddles. RPBE has no dispersion term, so can put a state that dispersion binds, as it does a large adsorbed molecule, far too high.", "search": "Each changed surface was searched with the potential PET-MAD-S 1.6, learned from r²SCAN without spin, with D3(BJ) added, in 144 to 624 relaxations from random starts, short hot dynamics, ligands placed anew and hops of anions. Only forms in which every ligand is whole and bonded to the reacting atom, and no other metal atom has moved by over 1.6 Å, were counted. Those counts include a deeper search, from new starts and with more moves of anions, for the surface without its Zn atom and 2 F. The vacancy was also searched without the limit on moves, which gained 0.1 eV at most. Molecules' shapes and spins were searched with the learned potential OrbMol-v2. DFT relaxed the lowest one or few of each, and its own lowest is given. A lower form may exist."}, "known_errors": ["This sort missed our check against the temperatures at which chlorosilanes and TiCl₄ begin to etch fluoride powders, which tests only an order. Over 17 cases, the energy of an atom's whole removal from one flat face in r²SCAN+rVV10 put 28 of 38 like pairs (74%) in the measured order, where the mark was 75% and chance gives 50%. Those cases rest on seven slabs, and no other ligand or sort of surface was tested.", "A search with twice the effort and another seed led DFT to a form of one of the changed surfaces over 0.1 eV lower in 11 of 46 repeated cases (by up to 1.33 eV). Those repeats were made without any deeper search. On halides, slabs with 1.5 to 2.1 times the atoms changed 12 cases' energies by 0.076 eV on average (2.1% of their mean size), and by at most 0.22. VASP, on the same structures and where it found the same total moments, changed 26 cases' energies by 0.035 eV on average (1.3% of their mean size), and by at most 0.18. A finer k-mesh changed 24 cases' energies by 0.007 eV on average (0.2% of their mean size), and by at most 0.08.", "With two or more ligands on the atom, one search alone can miss a far lower form. ", "Molecules and crystals passed our check of the changes between like cases, against measured or tabulated enthalpies, which include the vibrations that these energies lack. r²SCAN+rVV10's mean errors, with their shares of the enthalpies' mean size, were 0.17 eV (5%) for 19 sublimations of halides, 0.10 eV (9%) for 13 gaseous dimers and adducts, 0.31 eV (33%) for 9 gas reactions that each exchange two to four F for Cl (half of it from InF₃ alone) and 0.33 eV (35%) for 4 reactions that form gaseous acetylacetonates. In the first two groups its values mostly lie above the enthalpies. On r²SCAN+rVV10's structures the four shares were 4, 8, 50 and 52% in HSE06-D3(BJ); 11, 10, 39 and 46% in rev-vdW-DF2; 43, 42, 41 and 53% in RPBE; 4, 5, 35 and 24% in ωB97M-V.", "Energies are electronic ones, extrapolated to no smearing, with no zero-point, thermal or entropy terms and no spin–orbit coupling. They hold for this slab and coverage, and the slab's size wasn't varied for this case.", "These are differences between minima. No barrier was calculated, nor any decomposition of the ligands, and each gas is the one written molecule, though some would condense or form larger ones."], "values": [{"quantity": "energy to take up the last ligand from its acid", "definition": "[the starting surface] + HBr → [the surface with 1 Br on its Zn atom and 1 F fewer] + HF", "eV": {"r²SCAN+rVV10": -0.77, "HSE06-D3(BJ)": -0.93, "rev-vdW-DF2": -0.72, "ωB97M-V": -0.76}}, {"quantity": "energy for the atom to leave with its ligands", "definition": "[the surface with 1 Br on its Zn atom and 1 F fewer] → [the surface without its Zn atom and 2 F] + ZnFBr", "eV": {"r²SCAN+rVV10": 2.69, "HSE06-D3(BJ)": 2.6, "rev-vdW-DF2": 2.16, "RPBE": 1.1, "ωB97M-V": 2.57}, "agreement": "The 4 methods with dispersion agree on the sign, and span 0.53 eV, or 20% of r²SCAN+rVV10's value. RPBE, without dispersion, has the same sign as r²SCAN+rVV10."}, {"quantity": "energy for the atom to leave as its plain halide", "definition": "[the starting surface] → [the surface without its Zn atom and 2 F] + ZnF₂", "eV": {"r²SCAN+rVV10": 2.76, "HSE06-D3(BJ)": 2.6, "rev-vdW-DF2": 2.21, "RPBE": 1.41, "ωB97M-V": 2.68}, "agreement": "The 4 methods with dispersion agree on the sign, and span 0.55 eV, or 20% of r²SCAN+rVV10's value. RPBE, without dispersion, has the same sign as r²SCAN+rVV10."}, {"quantity": "energy of the whole removal from this site", "definition": "[the starting surface] + HBr → [the surface without its Zn atom and 2 F] + ZnFBr + HF", "eV": {"r²SCAN+rVV10": 1.92, "HSE06-D3(BJ)": 1.67, "rev-vdW-DF2": 1.43, "RPBE": 0.61, "ωB97M-V": 1.81}, "agreement": "The 4 methods with dispersion agree on the sign, and span 0.49 eV, or 26% of r²SCAN+rVV10's value. RPBE, without dispersion, has the same sign as r²SCAN+rVV10."}, {"quantity": "energy to take up the last ligand from another reagent", "definition": "[the starting surface] + SiBr₄ → [the surface with 1 Br on its Zn atom and 1 F fewer] + SiFBr₃", "eV": {"r²SCAN+rVV10": -1.32, "HSE06-D3(BJ)": -1.34, "rev-vdW-DF2": -1.2, "RPBE": -0.95, "ωB97M-V": -1.3}, "agreement": "The 4 methods with dispersion agree on the sign, and span 0.14 eV, or 11% of r²SCAN+rVV10's value. RPBE, without dispersion, has the same sign as r²SCAN+rVV10."}, {"quantity": "energy of the whole removal from this site by that reagent", "definition": "[the starting surface] + SiBr₄ → [the surface without its Zn atom and 2 F] + ZnFBr + SiFBr₃", "eV": {"r²SCAN+rVV10": 1.38, "HSE06-D3(BJ)": 1.27, "rev-vdW-DF2": 0.95, "RPBE": 0.16, "ωB97M-V": 1.28}, "agreement": "The 4 methods with dispersion agree on the sign, and span 0.43 eV, or 31% of r²SCAN+rVV10's value. RPBE, without dispersion, has the same sign as r²SCAN+rVV10."}], "notes": ["Around the vacancy, 1 of the surface's own O has changed site. That state's energy includes this, on which the methods can differ much."], "states": {"about": "All of these are r²SCAN+rVV10's, unless a key names another method. An atom's number is its place in the cell, and a bonded neighbour is any atom within about 1.3 times the sum of the covalent radii. A slab's gap and edges are those of the whole thin slab at its k-points, surface states and underside included, so they aren't the material's own. Where a molecule has no bound empty level, its LUMO is a state of its box. The dipole is the whole cell's, and is positive where its positive end is on top. Numbers differ from state to state. Positions are those of the reacting atom, its ligands and their bonded neighbours, or of the atoms around a vacancy, with the vacuum along +z.", "each": [{"state": "the starting surface", "formula": "Zn₆₄O₄₈F₃₂", "bonded_neighbours_Å": {"Zn131": "F139 1.92, F144 1.94, F122 2.08, F107 2.23, O117 2.01"}, "bonds_that_tie_it_to_the_surface_Å": {"Zn131": [1.92, 1.94, 2.01, 2.08, 2.23]}, "bader_charges_e": {"Zn131": 1.46}, "gap_eV": {"r²SCAN+rVV10": 1.79, "HSE06-D3(BJ)": 3.08}, "band_edges_from_the_vacuum_eV": {"r²SCAN+rVV10": {"highest_filled": -7.93, "lowest_empty": -6.14}, "HSE06-D3(BJ)": {"highest_filled": -8.88, "lowest_empty": -5.8}}, "dipole_e_Å": -0.04, "positions_Å": "F107 -1.09 4.79 15.83; O117 0.61 7.13 16.27; F122 1.87 4.48 16.88; Zn131 0.19 5.58 17.47; F139 -0.90 4.21 18.26; F144 0.99 6.71 18.82"}, {"state": "the surface with 1 Br on its Zn atom and 1 F fewer", "formula": "Zn₆₄O₄₈BrF₃₁", "other_starts_relaxed_by_dft_lie_higher_by_eV": [0.0, 0.06], "bonded_neighbours_Å": {"Zn130": "F143 1.94, F121 2.07, F138 2.30, O116 1.99, Br144 2.39"}, "bonds_that_tie_it_to_the_surface_Å": {"Zn130": [1.94, 1.99, 2.07, 2.3]}, "ligands'_bonds_to_metal_atoms_Å": ["Br: Br144–Zn130 2.39, Br144–Zn135 2.42"], "rise_from_its_starting_place_Å": 0.05, "bader_charges_e": {"Zn130": 1.33, "Br144": -0.47}, "gap_eV": {"r²SCAN+rVV10": 1.77, "HSE06-D3(BJ)": 3.0}, "band_edges_from_the_vacuum_eV": {"r²SCAN+rVV10": {"highest_filled": -7.86, "lowest_empty": -6.09}, "HSE06-D3(BJ)": {"highest_filled": -8.76, "lowest_empty": -5.76}}, "dipole_e_Å": -0.01, "positions_Å": "O116 0.63 7.17 16.27; F121 1.84 4.50 16.89; Zn130 0.25 5.68 17.52; Zn135 -1.48 2.35 17.68; F138 -1.05 4.74 15.87; F143 1.14 6.77 18.85; Br144 -1.30 4.45 18.87"}, {"state": "HBr", "formula": "HBr", "bonded_neighbours_Å": {"H1": "Br2 1.42"}, "bader_charges_e": {"H1": 0.13, "Br2": -0.13}}, {"state": "HF", "formula": "HF", "bonded_neighbours_Å": {"H1": "F2 0.92"}, "bader_charges_e": {"H1": 0.72, "F2": -0.72}}, {"state": "the surface without its Zn atom and 2 F", "formula": "Zn₆₃O₄₈F₃₀", "other_starts_relaxed_by_dft_lie_higher_by_eV": [0.12, 0.54, 0.57], "bonded_neighbours_Å": {"F141": "Zn113 2.04, Zn101 2.05, Zn132 2.16", "F122": "Zn110 1.92, Zn115 1.98", "Zn113": "O126 1.84, O97 1.94, F124 1.99, F141 2.04", "Zn112": "O127 1.84, O95 1.94, F124 1.99, F106 2.04", "Zn101": "O99 1.93, O79 1.94, O76 1.96, F141 2.05", "Zn135": "O128 1.86, O120 1.96, F139 1.93, F106 2.23", "Zn91": "O78 1.94, O96 1.94, O76 1.95, F106 2.04", "O117": "Zn90 1.93, Zn109 1.94, Zn132 1.97, Zn130 2.05"}, "gap_eV": {"r²SCAN+rVV10": 1.8, "HSE06-D3(BJ)": 3.09}, "dipole_e_Å": 0.03, "positions_Å": "Zn91 -0.54 4.08 14.19; Zn101 1.22 6.85 14.25; Zn112 -2.98 5.39 16.13; Zn113 -1.09 8.41 16.19; O117 2.30 10.07 16.04; F122 2.46 4.15 17.10; Zn135 -1.55 2.36 17.23; F141 0.70 7.43 16.14"}, {"state": "ZnFBr", "formula": "ZnBrF", "bonded_neighbours_Å": {"Zn1": "F2 1.72, Br3 2.17"}, "bader_charges_e": {"Zn1": 1.15, "F2": -0.69, "Br3": -0.46}, "homo_lumo_gap_eV": {"r²SCAN+rVV10": 5.49, "HSE06-D3(BJ)": 6.31}, "positions_Å": "Zn1 7.89 8.13 8.15; F2 7.02 9.08 9.29; Br3 8.99 6.92 6.71"}, {"state": "ZnF₂", "formula": "ZnF₂", "bonded_neighbours_Å": {"Zn1": "F3 1.71, F2 1.71"}, "bader_charges_e": {"Zn1": 1.36, "F3": -0.68}}, {"state": "SiBr₄", "formula": "SiBr₄", "bonded_neighbours_Å": {"Si1": "Br4 2.19, Br3 2.19, Br5 2.19, Br2 2.19"}, "bader_charges_e": {"Si1": 2.72, "Br5": -0.68}}, {"state": "SiFBr₃", "formula": "SiBr₃F", "bonded_neighbours_Å": {"Si1": "F2 1.58, Br3 2.18, Br4 2.18, Br5 2.18"}, "bader_charges_e": {"Si1": 2.94, "F2": -0.86, "Br5": -0.69}}]}, "run_times": ["r²SCAN+rVV10 relaxation in our DFT code, with the learned potential PET-MAD choosing the steps, 11 runs (141 to 144 atoms): 41 to 101 s each on 16 vCPUs (AMD EPYC, Intel Xeon, Intel Xeon 6975P-C).", "r²SCAN+rVV10 single point in our DFT code, with a search for lower electronic states, 11 runs (141 to 144 atoms): 67 to 132 s each on 16 vCPUs (AMD EPYC, Intel Xeon 6975P-C).", "search for low forms with the learned potential PET-MAD and D3(BJ), 6 runs (141 to 144 atoms): 869 to 4,819 s each on 16 vCPUs (AMD EPYC, Intel Xeon).", "search for low forms with the learned potential PET-MAD and D3(BJ) (144 atoms): 1,918 s on 32 vCPUs (AMD EPYC).", "rev-vdW-DF2 single point in our DFT code, with a search for lower electronic states, 4 runs (141 to 144 atoms): 46 to 89 s each on 16 vCPUs (AMD EPYC, Intel Xeon 6975P-C).", "RPBE single point in our DFT code, with a search for lower electronic states, 4 runs (141 to 144 atoms): 33 to 50 s each on 16 vCPUs (AMD EPYC, AMD EPYC 9R45).", "HSE06-D3(BJ) single point in our DFT code, with a search for lower electronic states, 2 runs (144 atoms): 15 to 16 s each on one H200.", "ωB97M-V single point in our DFT code, with a search for lower electronic states, 2 runs (144 atoms): 29 to 34 s each on one H200.", "search for a molecule's low forms with the learned potential OrbMol-v2, 6 runs (2 to 5 atoms): 9 to 16 s each on 8 vCPUs (AMD EPYC, Intel Xeon).", "r²SCAN+rVV10 relaxation of a molecule in our DFT code, with the learned potential OrbMol-v2 choosing the steps, 6 runs (2 to 5 atoms): 12 to 19 s each on 16 vCPUs (AMD EPYC).", "r²SCAN+rVV10 single point of a molecule in our DFT code, with a search for lower electronic states, 6 runs (2 to 5 atoms): 30 to 95 s each on 8 vCPUs (AMD EPYC, Intel Xeon).", "rev-vdW-DF2 single point of a molecule in our DFT code, with a search for lower electronic states, 6 runs (2 to 5 atoms): 16 to 51 s each on 8 vCPUs (AMD EPYC, AMD EPYC 9755).", "RPBE single point of a molecule in our DFT code, with a search for lower electronic states, 6 runs (2 to 5 atoms): 9 to 52 s each on 8 vCPUs (AMD EPYC, Intel Xeon).", "HSE06-D3(BJ) single point of a molecule in our DFT code, with a search for lower electronic states, 4 runs (2 to 3 atoms): 19 to 109 s each on 8 vCPUs (AMD EPYC, Intel Xeon).", "ωB97M-V single point of a molecule in our DFT code, with a search for lower electronic states, 4 runs (2 to 3 atoms): 59 to 214 s each on 8 vCPUs (AMD EPYC, Intel Xeon).", "HSE06-D3(BJ) single point in our DFT code, with a search for lower electronic states, 2 runs (141 atoms): 345 to 509 s each on 16 vCPUs (AMD EPYC, Intel Xeon).", "ωB97M-V single point in our DFT code, with a search for lower electronic states, 2 runs (141 atoms): 937 to 1,202 s each on 16 vCPUs (AMD EPYC).", "HSE06-D3(BJ) single point of a molecule in our DFT code, with a search for lower electronic states, 2 runs (5 atoms): 11 s each on one H200.", "ωB97M-V single point of a molecule in our DFT code, with a search for lower electronic states (5 atoms): 17 s on one H100.", "ωB97M-V single point of a molecule in our DFT code, with a search for lower electronic states (5 atoms): 17 s on one H200."]}